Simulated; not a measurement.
{"formula": "Li3YBi2", "space_group": "P-3m1", "property": "optical response and colour of a metal", "method": {"name": "r²SCAN", "program": "dft", "known_error": "In our tests on 21 metals, its reflectance near 633 nm missed the measured one by 4 percentage points in the median, but by 19 to 28 in copper, TiN and AuAl₂, and in an earlier test by 38 in VN."}, "notes": ["The spectrum is that of independent particles, without local fields or spin–orbit coupling. The free electrons' damping isn't calculated, but taken as 0.1 eV. The transitions between bands are smeared by 0.1 eV, and their lifetimes, which would smooth peaks and dips, are left out.", "A reflectance is a flat surface's at normal incidence, and the colour is that of its mirror reflection in daylight. They and ε are means over polarisations. The film is free-standing and has that mean ε, and the sunlight is AM1.5G. The sphere is far smaller than the wavelength, and a value for a range is a mean over photon energy. The dip is the lowest clear local minimum from 390 to 750 nm, and its place is only rough."], "caution": "Some of these results are doubtful; see the notes after them.", "structure": {"cell": {"a": 4.633, "c": 7.323}, "sites": [["Li", "1a", 0, 0, 0], ["Li", "2d", "1/3", "2/3", 0.1478], ["Y", "1b", 0, 0, 0.5], ["Bi", "2d", "1/3", "2/3", 0.7472]], "relaxed_in": "r²SCAN", "starting_structure": "a calculated one from the Materials Project"}, "values": {"unscreened_plasma_energy_of_free_electrons_eV": null, "polarisation_of_plasmon_and_onset": "none, as they are those of the mean ε", "lowest_plasmon_eV": null, "interband_onset_eV": 1.07, "reflectance_percent": {"450 nm": 45, "550 nm": 42, "633 nm": 46, "650 nm": 47}, "permittivity_at_633_nm": {"ε1": 11, "ε2": 17}, "dip_in_reflectance": {"wavelength_nm": 500, "reflectance_percent": 40}, "interband_ε2": {"0.5 eV": 0.12, "0.75 eV": 0.03, "1 eV": 0.44, "1.25 eV": 4.3, "1.5 eV": 11, "2 eV": 16, "3 eV": 15, "5 eV": 10}, "colour_CIELAB": {"L*": 71, "a*": 5, "b*": -1, "C*": 5}, "sunlight_absorbed_by_an_opaque_piece_percent": 57, "daylight_through_a_10_nm_film_percent": 30, "width_of_hyperbolic_range_eV": 0.0, "absorption_of_a_small_sphere_in_water_um2_per_um3": {"400 to 700 nm": 10, "700 to 1350 nm": 1.6}, "mean_interband_ε2_from_800_to_2500_nm": 2.8}, "ground_state": {"method": "r²SCAN", "program": "dft", "energy_above_hull_meV_per_atom": 0, "magnetic_order": "none"}, "notes_on_the_results": {"notes": ["In this method it is a semimetal, whose few free carriers depend on how the Fermi level is smeared. Their plasma energy comes out about 0.4 eV (0.3 across c and 0.6 along c), which is too rough to count as a value, and the plasmon gets none either.", "Up to 8 eV, the mean ε₂ of the transitions between bands has local peaks of 19 at 1.8 eV and 17 at 2.8 eV. It first reaches 1 at 1.07 eV.", "At 633 nm, depending on the polarisation, it reflects 49% across c and 40% along c, a contrast of 8 points by the unrounded values.", "The absorption of a small sphere of it in water has no strong, clear peak between 0.5 and 5 eV, but rises to 53 μm² per μm³ by 5 eV. The sphere's plasmon needs ε₁ near −3.5 and a small ε₂.", "From 4.01 eV to 4.43 eV, ε₁ is negative for one polarisation and positive for another. But to count as hyperbolic it has to be larger in size than ε₂ in both, and no such range is 0.05 eV wide. Within that stretch it comes nearest at 4.29 eV, where ε is 2.3 + 13i across c and −2.4 + 14i along c.", "The remaining notes are on the crystal's structure and ground state.", "The ground state's bands, in r²SCAN, touch or overlap only slightly, and that functional can close a real gap.", "Spin–orbit coupling takes the ground state's density of states at the Fermi level from 0.02 to 0.07 per eV per atom."]}, "run_times": {"this_property": ["r²SCAN single point with independent-particle optics (6 atoms, 450 k-points, 44 empty bands): 4.1 min on 4 vCPUs (AMD EPYC)."]}}